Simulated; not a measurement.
{"formula": "Pb3Bi2S6", "space_group": "C2/m", "property": "lattice thermal conductivity", "of": {"temperature_K": 600}, "method": {"name": "the phonons' Boltzmann equation with three-phonon, four-phonon and isotope scattering, and wave-like tunnelling between branches, on forces from r²SCAN+rVV10", "program": "The DFT code, phono3py 4.13 and FourPhonon 1.3, with our own scripts for the force constants", "known_error": "In our tests near 300 K, some in PBEsol, crystals that were too anharmonic for this method or had imaginary modes came out at 0.3 to 4 times the measured value."}, "notes": ["The crystal is taken as perfectly ordered, and any mixing of its elements on one kind of site, as in a solid solution, would usually lower the conductivity, and greatly if their masses differ widely.", "An element's sites are numbered in the order in which the structure lists them.", "Wavevectors q are in the reciprocal axes of the conventional cell.", "The vibrations are calculated without spin–orbit coupling, which can shift them with such heavy atoms.", "The remaining notes are on the crystal's structure and ground state.", "The ground state's two gaps alone don't show whether spin–orbit coupling has inverted the bands.", "Without spin–orbit coupling, the gap in r²SCAN+rVV10 of a compound of Pb, Bi or Po can be far wider than the real one, as it is in PbTe and Bi₂Te₃.", "With spin–orbit coupling a gap in r²SCAN+rVV10 is usually too narrow, unless the bands are inverted, so it needn't be nearer the real one than the gap without."], "caution": "Some of these results are doubtful; see the notes after them.", "structure": {"cell": {"a": 13.523, "b": 4.074, "c": 20.939, "beta": 92.71}, "sites": [["Pb", "4i", 0.0775, 0, 0.3643], ["Pb", "4i", 0.1742, 0, 0.7639], ["Pb", "4i", 0.3643, 0, 0.0456], ["Bi", "4i", 0.0959, 0, 0.1352], ["Bi", "4i", 0.3589, 0, 0.4506], ["S", "2a", 0, 0, 0], ["S", "2c", 0, 0, 0.5], ["S", "4i", 0.1829, 0, 0.2504], ["S", "4i", 0.266, 0, 0.8977], ["S", "4i", 0.2697, 0, 0.5822], ["S", "4i", 0.4356, 0, 0.3358], ["S", "4i", 0.464, 0, 0.1637]], "relaxed_in": "r²SCAN+rVV10", "starting_structure": "a calculated one from the Materials Project"}, "values": {"conductivity_W_per_m_K": null}, "ground_state": {"method": "r²SCAN+rVV10", "program": "dft", "energy_above_hull_meV_per_atom": 4, "magnetic_order": "none"}, "notes_on_the_results": {"notes": ["The conductivity isn't settled, since in displacements as large as thermal motion's at 600 K the cubic forces are 30.8% of the harmonic ones, and we trust force constants of the lattice at rest only up to 30%. The fitted force constants give no imaginary phonon.", "Its phonons' widths are on average 15.6% of their frequencies, counting none as over 100%, where we trust this perturbation theory only up to 8%. The solution itself came to 0.64 W/(m K), as a mean over directions. That and the figures below may be far off, and count as no values. In our tests, crystals that were too anharmonic mostly came out at 0.4 to 0.9 times their measured conductivities, but CuI at 4 times. The force constants were fitted to the forces in 70 randomly displaced supercells, with Born charges found by perturbation theory with r²SCAN.", "By direction, the solution came to 0.65 W/(m K) along a, 0.87 along b and 0.39 along c.", "The heat capacity is 1.56 MJ/(m³ K). In displacements as large as classical thermal motion's, the cubic forces are 31% of the harmonic ones. The strongest bonds set that figure, which says little of a loosely held atom. Over all the modes, most of which carry little heat, the phonons' widths are on average 15.6% of their frequencies. Four-phonon collisions make 24% of the scattering of those that carry the heat.", "Half of the heat is carried by phonons below 31 cm⁻¹, and nine tenths below 142, in a spectrum that reaches 291. Half is carried by free paths of over 2.9 nm, in modes that hold 1.7% of the heat capacity. Half is carried by phonons that are faster than 1.3 km/s, and half by those that live longer than 2.3 ps. These medians follow whichever modes still carry the heat, so more scattering can raise them. Those figures are of the mean over directions. In the worst one, half of the heat is carried by modes that hold 0.27% of the heat capacity, and the carriers' velocities have a median component that way of 0.78 km/s, and their lifetimes a median of 4.9 ps. In the best, those are 2.3%, 1.1 km/s and 1.6 ps.", "By frequency, in steps of 20 cm⁻¹ from zero, the shares of the heat are 22, 38, 13, 10, 3, 2, 2, 2, 2 and 2%, with 4% above 200. By branch, counted from the lowest at each wavevector, the first 6 carry 18, 12, 10, 5, 5 and 2%, and the other 60 together 46%.", "These are the 8 modes with the largest shares of the heat on this mesh of 234 wavevectors, each with its number of equivalent wavevectors, its frequency, speed and lifetime, and their joint share: branch 3 at q = (0, 1/13, 0), ×2, 21 cm⁻¹, 3.2 km/s, 7.0 ps, 3.4%; branch 7 at q = (1/3, 0, −1/3), ×2, 31 cm⁻¹, 3.0 km/s, 5.2 ps, 2.4%; branch 1 at q = (1/3, 1/13, 0), ×4, 13 cm⁻¹, 1.5 km/s, 9.9 ps, 2.1%; branch 5 at q = (0, 1/13, 1/3), ×4, 25 cm⁻¹, 2.7 km/s, 3.5 ps, 2.0%; branch 1 at q = (1/3, 0, 0), ×2, 14 cm⁻¹, 1.5 km/s, 12 ps, 1.8%; branch 2 at q = (1/3, 1/13, 0), ×4, 17 cm⁻¹, 1.3 km/s, 8.8 ps, 1.5%; branch 5 at q = (1/3, 0, 0), ×2, 24 cm⁻¹, 2.0 km/s, 5.4 ps, 1.4%; branch 1 at q = (0, 1/13, 0), ×2, 10 cm⁻¹, 1.5 km/s, 12 ps, 1.3%. The modes nearest Γ also stand for the longer waves that the mesh misses, so their shares, and those of the lowest frequencies, depend on the mesh. The four-phonon rates are sampled at random, so the lifetime and share of a mode that is scattered mostly that way can be far off.", "It would be 13% higher without four-phonon scattering, the same with one isotope of each element, and 1% lower by relaxation times, which treat every collision as resisting the flow. Tunnelling between modes gives 64% of it, or 0.41 W/(m K), which is left out of the shares of the heat above. Our own correction for the longest sound waves, which phono3py's mesh samples poorly, gives 4% of the conductivity. In grains of 100 nm, whose walls scatter every phonon, it is 0.63 W/(m K), or 98% as much. That includes 0.41 W/(m K) of tunnelling, which was calculated again with the walls' scattering added to the modes' widths. Of the heat in those grains, tunnelling aside, half is carried below 33 cm⁻¹ and nine tenths below 147, and the lowest three branches carry 39%. With tunnelling, the conductivity within such a grain is 0.64 W/(m K) along a, 0.85 along b and 0.39 along c. Tunnelling isn't calculated again for the mean values without four-phonon scattering and with one isotope of each element, but is held at 0.41 W/(m K).", "By the fitted force constants, the lowest optical mode at Γ is 17 cm⁻¹, moving the atoms mostly along b, with 45% of its kinetic energy on Pb (21% on Pb1 and 15% on Pb3), 42% on Bi (30% on Bi2 and 12% on Bi1) and 13% on S; and the lowest mode of the waves that double the cell, at q = (0, 0, 1/2), is 9 cm⁻¹, moving the atoms mostly along b, with 58% of its kinetic energy on Pb (29% on Pb3 and 28% on Pb2), 28% on Bi (28% on Bi1) and 14% on S. Under 40 cm⁻¹ the fit can be off by tens of cm⁻¹, and can hide a weak instability. A mode can be low because its atoms are heavy, so these shares needn't show which atom is held most loosely.", "At 600 K its phonons are strongly damped. Heat then also shifts their frequencies, which is left out, and can change the value by a third or more.", "A separate calculation of its harmonic spectrum, by frozen waves, found no imaginary mode at its own wavevectors."]}, "run_times": {"this_property": ["Drawing of randomly displaced supercells: 2 s on 4 vCPUs (AMD EPYC).", "r²SCAN+rVV10 single point, 74 runs: from 10 s (66 atoms, 4 k-points) to 2.1 min (110 atoms, 16 k-points) on 16 vCPUs (AMD EPYC), summing to 32 min.", "r²SCAN DFPT permittivity and Born charges with their ground state (22 atoms, 80 k-points, further k-points of its own for the field's response): 3.5 min on 16 vCPUs (AMD EPYC).", "phono3py and FourPhonon, phonon Boltzmann transport with three-phonon scattering and randomly sampled four-phonon processes, after a fit of force constants to given forces (22 atoms, 234 three-phonon q-points): 7.5 min on 16 vCPUs (AMD EPYC).", "Together these used 12 vCPU-hours."]}}